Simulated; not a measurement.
{"formula": "Ni5Zn2B2", "space_group": "Cmce", "property": "relaxed structure and formation energy", "method": {"name": "r²SCAN", "program": "dft", "known_error": "On alloys and other crystals with few anions or none in our tests, it missed measured formation enthalpies by 0.05 eV per atom and volumes by 1.5% on average. Its competing phases and elements may have used any of our builds. Put on one zero, their energies agreed within 0.13 meV per atom in nine of ten, but about one magnetic run in fifty ended in another state."}, "notes": ["A learned potential took the relaxation's first steps, and DFT finished it. No distortion of lower symmetry was looked for, except any that an order of spins or orbitals brings, so the crystal may be unstable against one.", "The hull is built from a list of measured and predicted phases of these elements, in the same method. Most of those were relaxed by a learned potential and then loosely by DFT, which in a few left the potential's cell as it was.", "In our tests the cohesive energies of 22 transition metals missed by 0.4 eV per atom on average, and a compound carries its elements' errors in proportion.", "The states at the Fermi level are averaged over about 0.1 eV.", "A label such as Ni1 counts that element's sites, in the structure's order.", "Our list of phases has no other structure of this formula, so none was compared."], "values": {"formation_energy_eV_per_atom": -0.237, "energy_above_hull_meV_per_atom": 48, "cohesive_energy_eV_per_atom": 4.52, "band_gap_eV": 0.0, "states_at_fermi_level_per_eV_per_atom": 0.37, "unenhanced_sommerfeld_coefficient_mJ_per_K2_per_mol_of_atoms": 0.87, "density_g_per_cm3": 8.12, "volume_Å3_per_atom": 10.14, "magnetic_order": "none", "dimensions_of_bonding": 3, "is_polar": false, "nearest_neighbours_Å": {"B–B": 1.85, "Ni–B": 2.07, "Ni–Zn": 2.51}, "neighbours": {"Ni1": "4 B at 2.10 Å and 8 Ni (4 at 2.40 and 4 at 2.41 Å)", "Ni2": "3 B (1 at 2.07 and 2 at 2.10 Å), 8 Ni at 2.40 to 2.78 Å and 3 Zn (1 at 2.51 and 2 at 2.52 Å)", "Zn": "6 Ni (2 at 2.51 and 4 at 2.52 Å) and 4 Zn at 2.71 Å", "B": "1 B at 1.85 Å and 8 Ni (2 at 2.07 and 6 at 2.10 Å)"}, "lowest_mixture_of_other_formulas": [{"formula": "Ni3Zn2B", "space_group": "C2/m", "share_of_atoms": 0.667, "formation_energy_eV_per_atom": -0.283, "structure_is_from": "OQMD"}, {"formula": "Ni2B", "space_group": "I4/mcm", "share_of_atoms": 0.333, "formation_energy_eV_per_atom": -0.288, "structure_is_from": "the Materials Project"}], "energy_above_that_mixture_meV_per_atom": 48}, "structure": {"cell": {"a": 13.028, "b": 5.299, "c": 5.286}, "sites": [["Ni", "4a", 0, 0, 0], ["Ni", "16g", 0.1066, 0.171, 0.3288], ["Zn", "8d", 0.2276, 0, 0], ["B", "8f", 0, 0.1236, 0.6233]], "relaxed_in": "r²SCAN", "before_relaxation": {"source": "a calculated one from the Alexandria database", "space_group": "Cmce", "cell": {"a": 13.339, "b": 5.331, "c": 5.31}, "sites": [["Ni", "4a", 0, 0, 0], ["Ni", "16g", 0.1064, 0.1716, 0.3282], ["Zn", "8d", 0.2283, 0, 0], ["B", "8f", 0, 0.123, 0.6223]]}}, "notes_on_the_results": {"notes": ["The formation energy is relative to ferromagnetic fcc Ni, hcp Zn and α-rhombohedral B.", "The relaxed crystal is itself among the listed phases, one from Alexandria.", "No lower state came from starting with parallel spins."]}, "run_times": {"relaxation_and_ground_state": ["The learned potential PET-OMat, first guess at the structure, which DFT may not use (18 atoms): 8 s on 4 vCPUs (Intel Xeon).", "r²SCAN single point, 5 runs (18 atoms): from 10 s (200 k-points, light settings) to 38 s (75 k-points, spin-polarised) on 4 vCPUs, summing to 2.0 min.", "r²SCAN relaxation (18 atoms, 200 k-points, 6 steps): 9 s on 16 vCPUs (AMD EPYC).", "r²SCAN single point with band energies (18 atoms, 256 k-points, bands at 238 k-points): 3 s on one H100 GPU.", "Together these used 11 vCPU-minutes and 3 s of an H100."]}}